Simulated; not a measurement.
{"material": "amorphous SiO₂/largely crystalline HfO₂ with an oxide layer of 50% Ta and 50% W, at 3.6×10¹⁴ cations/cm²", "family": "thinner and thicker dipole layers between amorphous silica and largely crystalline hafnia", "design": {"dopant": "W", "codopant": "Ta", "share": 50, "cations": 4}, "added_cations_1e14_per_cm2": {"Ta": 1.81, "W": 1.81}, "method": "Learned potentials made this structure. NEP89 quenched the two films, and PET-MAD relaxed them, and then, with every mass set to 25 u, melted the middle of the stack at 5000 K, held it at 3200 K for 4.5 ps, cooled it to 1400 K in 9 ps and then to 100 K, and relaxed it. r²SCAN at 500 eV (PAW, Γ point, dipole correction) then relaxed it for up to 12 steps, towards 0.12 eV/Å. Atoms tagged 0 stayed where the potentials put them, and those tagged 2 moved as one body. The undoped stacks' and crystalline oxides' values were calculated beforehand in the DFT code, with the same PAW files. A threshold shift is the vacuum step of a blank, which is the same stack with a layer of HfO₂, less this stack's. The blank's layer has as many cations as this one. What HSE06 adds to the blank is taken from a blank with eight. No cell was tested for whether bonds still join the silica to the hafnia.", "check_against_measurements": "At this dose the method failed its check. With La, Al and Y, mean shifts from the blank were 0.165 V off, where predicting no shift gives 0.166, though the three came out in the measured order. From the stack with no layer, which wasn't the check's zero, they were 0.05 V off. The measured values were interpolated or scaled from other doses, and the other elements and quantities are unchecked at this one. Measured with Ta alone, in other stacks: about +0.1 V from a cap of unknown dose (Sato et al., VLSI Symposium 2008). No measured shift was compared for W.", "limits": "There is no silicon channel, gate metal or fixed charge, and the layer was put at the interface by hand. The potentials have no explicit long-range electrostatics. PET-MAD's energies favour large dipoles more than r²SCAN's do, so it probably exaggerates differences between layers. The slab's free faces can set its gap. The melt's height is fixed by an assumed volume for each oxide, which the added thickness mostly repeats.", "note": "This is one small glass. Its step scatters from glass to glass by 0.6 to 1.2 V, depending on the layer, so only the mean of many is a prediction. A state's shares are as the DFT code divides it among the atoms, and another division would give other shares.", "zero_of_the_shifts": "The blank only adds HfO₂ to HfO₂, which should shift nothing, yet its vacuum step lies 0.21 ± 0.05 V from that of the stack with no layer, for an unknown cause. So the zero of these shifts is unsure by about that much, and those from the blank were mostly more negative than the measured ones. This layer's mean shift is negative from the blank and positive from the stack with no layer, so the calculation doesn't show which way it moves a threshold.", "threshold_shift_of_all_cells_V": {"mean": -0.165, "standard_error": 0.078, "cells": 126, "mean_from_the_stack_with_no_layer": 0.047}, "r2SCAN": {"vacuum_step_hafnia_less_silica_eV": -1.01, "slab_gap_eV": 2.807, "highest_filled_state_shares": {"Si": 0.0, "O": 0.95, "Hf": 0.05, "Ta": 0.0, "W": 0.0}, "lowest_empty_state_shares": {"Si": 0.0, "O": 0.38, "Hf": 0.05, "Ta": 0.01, "W": 0.56}, "threshold_shift_V": -0.171, "largest_force_left_eV_per_angstrom": 0.119, "dopants": {"Ta": {"effective_coordination_number": 5.13, "oxygen_bond_angstrom": 1.939, "share_of_its_oxygens_on_Si": 0.2, "share_of_its_oxygens_on_Hf": 0.7}, "W": {"effective_coordination_number": 4.83, "oxygen_bond_angstrom": 1.838, "share_of_its_oxygens_on_Si": 0.11, "share_of_its_oxygens_on_Hf": 0.67}}, "Si_O_Si_bridges": 43, "oxygens_on_one_Si": 10, "O_O_bonds": 0}, "structure_from_the_learned_potentials": {"cell_angstrom": [10.5, 10.5, 29.0], "elements": "Si Si O O O Si O Si Si O O Si O O Si O O O O O O Si O O Si Si Si Si O O O Si O O O O Si O Si O O O O O Si O O O Si O O Si O Si O O Si O O O Si O Si O O O O O Si O Si O O O O Hf O Hf O Hf O O Hf O Hf Hf O O Hf O O O Hf O Hf O Hf O O O Hf O Hf O Hf Hf O Hf O O O O O O O O O O O O Hf O O O O Hf Hf O O Hf O O O Hf Hf Hf O Hf O O Hf O O O O O O O Ta O O O O O W O Ta W O", "tags": "011011000100011110110110101111011001110111111100100100111010000011000100212111112222122221121212211111221112212111212121221212121222212221112211111111111111111", "positions_angstrom": [[5.265, 9.789, 6.445], [7.573, 5.754, 9.536], [1.367, 6.587, 13.674], [4.364, 3.748, 6.85], [8.725, 5.354, 10.621], [7.984, 7.87, 18.496], [2.082, 4.79, 7.501], [4.171, 7.804, 8.459], [0.012, 1.104, 7.172], [3.118, 8.791, 14.696], [4.382, 6.175, 8.178], [0.307, 8.926, 6.181], [2.952, 1.602, 7.655], [10.442, 1.802, 13.419], [9.146, 8.779, 11.504], [4.993, 10.482, 14.544], [7.284, 6.565, 13.358], [5.263, 8.869, 7.823], [8.322, 3.276, 13.046], [9.618, 10.242, 12.02], [6.665, 4.502, 8.971], [3.91, 8.316, 11.564], [1.802, 2.933, 9.39], [0.81, 10.486, 6.284], [0.233, 0.253, 13.085], [8.231, 9.89, 6.418], [1.058, 7.029, 12.155], [6.661, 7.258, 12.054], [8.201, 8.095, 16.942], [1.667, 0.146, 12.386], [0.596, 0.721, 8.67], [7.092, 2.531, 12.373], [3.846, 6.277, 15.44], [3.448, 6.298, 5.809], [4.139, 8.991, 5.519], [7.568, 8.618, 11.822], [3.039, 0.542, 11.68], [7.009, 2.682, 10.782], [2.056, 1.378, 8.988], [2.369, 7.884, 11.78], [9.388, 8.394, 9.959], [10.152, 7.806, 12.327], [6.614, 6.596, 10.547], [3.504, 4.199, 13.509], [10.234, 4.805, 10.534], [3.558, 1.96, 12.172], [1.498, 8.148, 5.39], [10.365, 4.466, 8.977], [9.934, 3.237, 12.952], [6.758, 9.815, 5.759], [2.825, 8.132, 7.6], [5.871, 3.416, 9.878], [8.307, 6.558, 8.27], [2.994, 7.885, 5.992], [4.136, 8.081, 10.002], [2.835, 0.532, 10.079], [4.319, 3.364, 12.422], [8.932, 0.849, 6.809], [0.843, 5.86, 11.064], [9.318, 9.075, 5.491], [3.603, 5.219, 7.07], [0.397, 2.699, 7.062], [4.455, 2.186, 7.457], [5.073, 0.924, 6.62], [4.725, 3.963, 10.929], [10.373, 3.476, 11.428], [5.297, 2.321, 8.856], [10.45, 8.149, 7.599], [1.056, 3.74, 8.17], [5.087, 7.571, 12.378], [9.045, 8.014, 8.428], [8.076, 9.159, 7.85], [2.048, 5.628, 23.551], [8.854, 6.62, 19.106], [9.043, 5.627, 23.547], [6.16, 2.169, 17.231], [5.592, 9.802, 19.967], [3.671, 3.992, 19.332], [4.915, 0.356, 17.25], [7.371, 0.448, 19.526], [9.037, 2.818, 23.607], [2.042, 0.377, 23.557], [0.294, 1.669, 23.185], [0.298, 0.415, 21.601], [0.252, 5.702, 19.461], [9.05, 9.506, 22.087], [9.048, 0.378, 23.558], [0.294, 3.142, 21.798], [3.796, 6.917, 23.183], [7.178, 0.894, 12.638], [1.79, 2.884, 15.784], [5.545, 8.067, 23.61], [7.304, 5.221, 19.453], [5.541, 0.377, 23.543], [3.364, 4.178, 15.519], [7.303, 0.41, 21.601], [2.046, 4.255, 22.08], [8.318, 9.164, 19.396], [0.96, 7.414, 18.958], [3.18, 2.199, 18.884], [4.984, 6.709, 17.133], [5.535, 4.454, 19.98], [9.041, 4.252, 22.081], [7.281, 5.664, 21.601], [0.755, 1.071, 16.017], [4.03, 0.479, 19.442], [7.413, 3.751, 17.994], [5.538, 4.257, 22.084], [2.048, 2.819, 23.608], [7.661, 9.162, 14.546], [2.046, 8.069, 23.609], [9.246, 5.677, 15.743], [9.79, 2.561, 16.299], [9.056, 4.302, 19.975], [7.3, 8.388, 21.798], [0.014, 4.342, 17.927], [5.541, 5.625, 23.562], [7.138, 1.39, 15.376], [3.783, 0.408, 21.596], [6.483, 7.047, 18.698], [5.546, 9.499, 22.08], [5.538, 2.817, 23.608], [0.196, 0.248, 17.699], [3.796, 8.384, 21.79], [7.873, 1.181, 17.696], [3.79, 1.668, 23.177], [7.791, 6.971, 15.305], [3.792, 3.132, 21.782], [5.526, 8.435, 16.105], [7.295, 6.917, 23.185], [0.298, 8.388, 21.788], [0.3, 5.665, 21.596], [7.288, 3.137, 21.788], [9.155, 2.703, 18.377], [0.298, 6.921, 23.179], [2.047, 9.505, 22.082], [3.8, 5.661, 21.599], [1.382, 9.128, 18.048], [1.915, 4.573, 19.968], [2.419, 9.805, 19.64], [7.291, 1.671, 23.179], [9.05, 8.067, 23.61], [4.859, 3.08, 16.077], [5.771, 1.795, 19.179], [4.11, 9.874, 11.95], [1.643, 5.421, 16.068], [8.932, 1.612, 19.948], [5.761, 3.026, 13.11], [0.055, 4.353, 15.923], [0.921, 8.086, 16.303], [3.412, 8.274, 17.355], [0.058, 4.256, 13.988], [3.913, 5.054, 17.703], [6.461, 5.891, 16.183], [6.754, 0.131, 14.246], [2.47, 10.498, 16.584], [2.124, 7.214, 15.247], [4.093, 9.593, 16.104], [0.283, 10.219, 14.599]]}, "structure_after_r2SCAN": {"cell_angstrom": [10.5, 10.5, 29.0], "elements": "Si Si O O O Si O Si Si O O Si O O Si O O O O O O Si O O Si Si Si Si O O O Si O O O O Si O Si O O O O O Si O O O Si O O Si O Si O O Si O O O Si O Si O O O O O Si O Si O O O O Hf O Hf O Hf O O Hf O Hf Hf O O Hf O O O Hf O Hf O Hf O O O Hf O Hf O Hf Hf O Hf O O O O O O O O O O O O Hf O O O O Hf Hf O O Hf O O O Hf Hf Hf O Hf O O Hf O O O O O O O Ta O O O O O W O Ta W O", "tags": "011011000100011110110110101111011001110111111100100100111010000011000100212111112222122221121212211111221112212111212121221212121222212221112211111111111111111", "positions_angstrom": [[5.265, 9.789, 6.445], [7.578, 5.752, 9.53], [1.272, 6.359, 13.709], [4.364, 3.748, 6.85], [8.728, 5.366, 10.618], [7.729, 7.467, 18.619], [2.082, 4.79, 7.501], [4.171, 7.804, 8.459], [0.012, 1.104, 7.172], [2.934, 8.488, 14.727], [4.382, 6.175, 8.178], [0.307, 8.926, 6.181], [2.952, 1.602, 7.655], [10.885, 1.748, 13.193], [9.25, 8.752, 11.51], [4.769, 10.178, 14.59], [7.346, 6.327, 13.36], [5.263, 8.869, 7.823], [8.413, 2.703, 13.057], [9.645, 10.256, 11.979], [6.665, 4.502, 8.971], [4.024, 8.193, 11.594], [1.805, 2.931, 9.388], [0.81, 10.486, 6.284], [0.322, 0.154, 13.037], [8.231, 9.89, 6.418], [1.153, 6.928, 12.203], [6.777, 7.14, 12.098], [8.004, 7.715, 17.076], [1.761, -0.205, 12.416], [0.596, 0.721, 8.67], [7.071, 2.224, 12.358], [3.662, 5.948, 15.493], [3.448, 6.298, 5.809], [4.139, 8.991, 5.519], [7.726, 8.467, 11.934], [3.055, 0.385, 11.671], [7.021, 2.57, 10.785], [2.056, 1.378, 8.988], [2.559, 7.63, 11.913], [9.401, 8.38, 9.954], [10.358, 7.879, 12.302], [6.632, 6.582, 10.554], [3.478, 3.956, 13.568], [10.23, 4.808, 10.537], [3.568, 1.799, 12.185], [1.498, 8.148, 5.39], [10.365, 4.466, 8.977], [9.987, 3.04, 12.937], [6.758, 9.815, 5.759], [2.825, 8.132, 7.6], [5.905, 3.377, 9.904], [8.307, 6.558, 8.27], [2.994, 7.885, 5.992], [4.162, 8.009, 10.011], [2.786, 0.487, 10.082], [4.342, 3.196, 12.458], [8.932, 0.849, 6.809], [0.861, 5.842, 11.048], [9.318, 9.075, 5.491], [3.603, 5.219, 7.07], [0.397, 2.699, 7.062], [4.455, 2.186, 7.457], [5.073, 0.924, 6.62], [4.755, 3.863, 10.986], [10.328, 3.502, 11.447], [5.297, 2.321, 8.856], [10.45, 8.149, 7.599], [1.056, 3.74, 8.17], [5.228, 7.533, 12.435], [9.045, 8.014, 8.428], [8.076, 9.159, 7.85], [1.756, 5.209, 23.689], [8.577, 6.23, 19.281], [8.752, 5.209, 23.685], [5.934, 1.81, 17.297], [5.292, 9.434, 20.098], [3.4, 3.681, 19.438], [4.697, 0.072, 17.224], [7.089, 0.075, 19.64], [8.745, 2.399, 23.745], [1.75, -0.042, 23.695], [0.003, 1.25, 23.323], [0.006, -0.003, 21.739], [-0.028, 5.325, 19.596], [8.758, 9.088, 22.225], [8.756, -0.04, 23.696], [0.002, 2.723, 21.936], [3.504, 6.499, 23.321], [6.942, 0.589, 12.622], [1.606, 2.603, 15.897], [5.253, 7.648, 23.748], [7.031, 4.81, 19.588], [5.249, -0.042, 23.681], [3.197, 3.878, 15.563], [7.011, -0.009, 21.739], [1.754, 3.836, 22.218], [8.007, 8.771, 19.527], [0.636, 7.039, 18.999], [2.926, 1.868, 19.04], [4.771, 6.355, 17.171], [5.265, 4.033, 20.121], [8.749, 3.834, 22.219], [6.99, 5.245, 21.739], [0.587, 0.795, 16.138], [3.735, 0.135, 19.64], [7.169, 3.384, 18.102], [5.246, 3.838, 22.222], [1.756, 2.401, 23.746], [7.363, 8.868, 14.649], [1.754, 7.651, 23.747], [9.056, 5.354, 15.903], [9.596, 2.232, 16.381], [8.788, 3.906, 20.101], [7.008, 7.969, 21.936], [-0.219, 3.982, 18.054], [5.249, 5.206, 23.7], [6.928, 1.098, 15.408], [3.492, -0.011, 21.734], [6.238, 6.623, 18.771], [5.254, 9.08, 22.218], [5.246, 2.399, 23.746], [-0.033, -0.072, 17.787], [3.505, 7.965, 21.928], [7.628, 0.808, 17.8], [3.498, 1.249, 23.315], [7.668, 6.669, 15.377], [3.501, 2.713, 21.92], [5.292, 8.167, 16.328], [7.003, 6.498, 23.323], [0.006, 7.969, 21.926], [0.008, 5.246, 21.734], [6.996, 2.719, 21.926], [8.916, 2.31, 18.488], [0.006, 6.502, 23.317], [1.755, 9.087, 22.22], [3.508, 5.242, 21.737], [1.1, 8.752, 18.1], [1.642, 4.223, 20.101], [2.179, 9.4, 19.679], [6.999, 1.252, 23.317], [8.759, 7.649, 23.748], [4.664, 2.767, 16.122], [5.5, 1.384, 19.239], [4.191, 9.772, 11.889], [1.443, 5.141, 16.166], [8.634, 1.248, 20.072], [5.798, 2.85, 13.115], [-0.13, 4.034, 16.043], [0.623, 7.832, 16.283], [3.063, 7.851, 17.298], [-0.129, 4.036, 14.11], [3.719, 4.695, 17.787], [6.249, 5.634, 16.136], [6.522, -0.144, 14.264], [2.25, 10.151, 16.701], [1.926, 6.928, 15.367], [3.86, 9.284, 16.155], [0.121, 10.168, 14.561]]}, "run_times": ["melt and quench of 2 cells with the learned potential PET-MAD, 64 runs (159 atoms): 2,509 to 5,052 s each on 4 vCPUs (AMD EPYC, Intel Xeon).", "r²SCAN relaxation, 128 runs (159 atoms): 104 to 680 s each on 16 vCPUs (AMD EPYC, Intel Xeon).", "HSE06 single point, 4 runs (159 atoms): 399 to 726 s each on 16 vCPUs (AMD EPYC)."]}